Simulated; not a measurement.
{"formula": "BaCo4B4", "space_group": "P4_2/n", "property": "relaxed structure and formation energy", "method": {"name": "r²SCAN", "program": "dft", "known_error": "On magnetic metals in our tests, it missed measured formation enthalpies by 0.08 eV per atom and volumes by 2% on average. Its competing phases and elements may have used any of our builds. Put on one zero, their energies agreed within 0.13 meV per atom in nine of ten, but about one magnetic run in fifty ended in another state."}, "notes": ["A learned potential took the relaxation's first steps, and DFT finished it. No distortion of lower symmetry was looked for, except any that an order of spins or orbitals brings, so the crystal may be unstable against one.", "The hull is built from a list of measured and predicted phases of these elements, in the same method. Most of those were relaxed by a learned potential and then loosely by DFT, which in a few left the potential's cell as it was.", "In our tests the cohesive energies of 22 transition metals missed by 0.4 eV per atom on average, and a compound carries its elements' errors in proportion.", "The states at the Fermi level are averaged over about 0.1 eV.", "The formation energy is relative to bcc Ba, ferromagnetic fcc Co (lower in r²SCAN than its usual form) and α-rhombohedral B.", "Our list of phases has no other structure of this formula, so none was compared.", "r²SCAN puts the magnetic metals Cr, Fe and Co too low in energy beside many of their compounds, so one that has been made can seem unstable, most of all where that element is among its competing phases. In our tests, the formation energies of CoSb, Co₂P, Zr₂Co, HfCo₂, FeGe, FeSi and Cr₃Si lay about 0.1 to 0.2 eV per atom above measured ones, but those of Pt's alloys with Cr or Fe (CrPt₃, FePt, FePt₃ and Fe₃Pt) lay about as far below.", "r²SCAN can give a metal moments that are too large, or that the real one lacks, and can choose the wrong order."], "structure": {"origin_choice": 2, "cell": {"a": 7.3, "c": 3.735}, "sites": [["Ba", "2a", 0.25, 0.25, 0.25], ["Co", "8g", 0.1185, 0.6401, 0.1457], ["B", "8g", 0.0527, 0.9145, 0.1452]], "relaxed_in": "r²SCAN", "before_relaxation": {"source": "a guess, made by putting other elements into a known structure and scaling its cell", "space_group": "P4_2/n", "origin_choice": 2, "cell": {"a": 7.161, "c": 3.835}, "sites": [["Ba", "2a", 0.25, 0.25, 0.25], ["Co", "8g", 0.114, 0.6328, 0.1409], ["B", "8g", 0.0526, 0.9139, 0.1437]]}}, "values": {"formation_energy_eV_per_atom": -0.102, "energy_above_hull_meV_per_atom": 159, "cohesive_energy_eV_per_atom": 5.18, "band_gap_eV": 0.0, "states_at_fermi_level_per_eV_per_atom": 0.35, "unenhanced_sommerfeld_coefficient_mJ_per_K2_per_mol_of_atoms": 0.82, "density_g_per_cm3": 6.95, "volume_Å3_per_atom": 11.06, "magnetic_order": "ferromagnetic", "kind_of_order_is_decided_in_this_method": true, "net_moment_μB_per_formula_unit": 2.04, "dimensions_of_bonding": 3, "is_polar": false, "nearest_neighbours_Å": {"B–B": 1.82, "Co–B": 1.99, "Ba–B": 2.87}, "neighbours": {"Ba": "12 B (4 at 2.87, 4 at 2.92 and 4 at 3.38 Å) and 12 Co (4 at 3.03, 4 at 3.17 and 4 at 3.60 Å)", "Co": "5 B at 1.99 to 2.43 Å, 5 Co (1 at 2.50 and 4 at 2.57 Å) and 3 Ba (1 at 3.03, 1 at 3.17 and 1 at 3.60 Å) [1 more Co at 2.89 Å]", "B": "1 B at 1.82 Å, 5 Co at 1.99 to 2.43 Å and 3 Ba (1 at 2.87, 1 at 2.92 and 1 at 3.38 Å)"}, "shortest_distances_of_other_pairs_Å": {"Ba–Ba": 3.74}, "lowest_mixture_of_other_formulas": [{"formula": "BaB6", "space_group": "Pm-3m", "share_of_atoms": 0.518, "formation_energy_eV_per_atom": -0.503, "structure_is_from": "the Materials Project"}, {"formula": "Co", "share_of_atoms": 0.444}, {"formula": "Ba", "share_of_atoms": 0.037}], "energy_above_that_mixture_meV_per_atom": 159}, "run_times": {"relaxation_and_ground_state": ["The learned potential PET-OMat, first guess at the structure, which DFT may not use (18 atoms): 8 s on 4 vCPUs (Intel Xeon).", "r²SCAN single point, 2 runs (18 atoms): 12 s (216 k-points, light settings) and 17 s (48 k-points, spin-polarised) on 4 vCPUs.", "r²SCAN single point, 14 runs: from 10 s (18 atoms, 512 k-points) to 48 s (18 atoms, 512 k-points, spin-polarised) on 16 vCPUs (AMD EPYC), summing to 5.3 min.", "r²SCAN relaxation, 7 runs: from 13 s (18 atoms, 180 k-points, 7 steps) to 2.0 min (36 atoms, 256 k-points, spin-polarised, 2 steps) on 16 vCPUs (AMD EPYC), summing to 7.0 min.", "r²SCAN single point, 2 runs (18 atoms, 216 k-points, spin-polarised, light settings): 2.0 to 5.9 min each on 16 vCPUs (AMD EPYC).", "r²SCAN single point with band energies (18 atoms, 512 k-points, bands at 176 k-points, spin-polarised): 38 s on 16 vCPUs (AMD EPYC).", "Together these used 5.6 vCPU-hours."]}}